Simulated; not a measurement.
{"formula": "CrRh2Au", "space_group": "P4/mmm", "property": "magnetic ordering temperature, exchange couplings and magnons", "method": {"name": "r²SCAN linear response, with a classical Monte Carlo", "program": "The DFT code and UppASD 6.0.2"}, "notes": ["The spins are turned slightly, with all the electrons free to relax, and the energy is mapped on E = −Σ J e·e over pairs of unit vectors, so a positive J favours parallel spins.", "The Curie–Weiss temperature is much rougher than an ordering temperature, and can have the wrong sign where couplings compete.", "A coupling's neighbours are the number of such pairs that an atom of its first site has, on average.", "The values leave out spin–orbit coupling.", "The remaining notes are on the crystal's structure and ground state.", "r²SCAN puts the magnetic metals Cr, Fe and Co too low in energy beside many of their compounds, so one that has been made can seem unstable, most of all where that element is among its competing phases.", "r²SCAN can give a metal moments that are too large, or that the real one lacks, and can choose the wrong order."], "caution": "Some of these results are doubtful; see the notes after them.", "values": {"neel_temperature_K": 933, "mean_field_temperature_K": 1210, "curie_weiss_temperature_K": -854, "model_keeps_the_order": true, "magnon_bandwidth_meV": 357, "fastest_magnon_speed_km_per_s": 130, "mean_spins_with_what_they_induce_μB": {"Cr": 1.96}, "chief_couplings": [{"pair": "Cr–Cr", "distance_Å": 2.73, "neighbours": 4, "spins": "opposed", "J_meV": -60.6}, {"pair": "Cr–Cr", "distance_Å": 3.86, "neighbours": 4, "spins": "parallel", "J_meV": -8.4}, {"pair": "Cr–Cr", "distance_Å": 5.46, "neighbours": 4, "spins": "parallel", "J_meV": 10.6}, {"pair": "Cr–Cr", "distance_Å": 6.1, "neighbours": 8, "spins": "opposed", "J_meV": -0.7}, {"pair": "Cr–Cr", "distance_Å": 9.9, "neighbours": 16, "spins": "parallel", "J_meV": 1.8}]}, "structure": {"cell": {"a": 2.729, "c": 7.79}, "sites": [["Cr", "1a", 0, 0, 0], ["Rh", "2h", 0.5, 0.5, 0.2247], ["Au", "1b", 0, 0, 0.5]], "relaxed_in": "r²SCAN", "starting_structure": "a calculated one from the Alexandria database"}, "ground_state": {"method": "r²SCAN", "program": "dft", "energy_above_hull_meV_per_atom": 82, "magnetic_order": "antiferromagnetic"}, "notes_on_the_results": {"notes": ["In this calculation it is a metal.", "All of one atom's couplings add up to: Cr +313 meV. In such a sum each counts as positive where it favours this order. The model fades them out between 12 and 24 Å, and each sum is of the faded ones, though the chief couplings are given whole. In the model, parallel spins lie 267 meV per spin above this order, with the structure held.", "In the model this order is stable against every small turn, so no spiral, canting or other order lies lower.", "The magnons are from linear spin-wave theory without anisotropy. The higher magnons would be broadened by the electrons' spin flips.", "The response is on a k-mesh of 1,125 points, with a smearing of 0.1 eV.", "A metal's distant couplings converge slowly. In our test on 142 metals of up to 16 atoms, by the force theorem, a k-mesh 1.5 times as fine, with the couplings faded out by 36 Å, changed the mean-field temperature by a median 1%. It changed those stiffnesses and magnon speeds that we would give as values by a median 3%, and one in ten by over 14%, and it reversed the order's stability against small turns in 9 of the metals."]}, "run_times": {"this_property": ["r²SCAN single point (8 atoms, 147 k-points, spin-polarised, light settings): 9 s on 4 vCPUs (Intel Xeon).", "r²SCAN single point with exchange couplings (8 atoms, 1,125 k-points, spin-polarised): 4.8 min on 8 vCPUs (Intel Xeon).", "UppASD, classical Heisenberg Monte Carlo temperature scan with the model's ground state and spin waves (2 spins and 982 couplings per cell, supercells of some thousands of spins): 7.2 min on 2 vCPUs (AMD EPYC).", "Together these used 54 vCPU-minutes."]}}